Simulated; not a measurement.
{"formula": "PdGe", "space_group": "Pnma", "property": "relaxed structure and ground state", "method": {"name": "AM05", "program": "VASP 6.6.1", "in_general": "The crystal is relaxed with density functional theory in VASP, a plane-wave PAW code, using AM05, a GGA functional, with spin. DFT starts from a learned potential's guess (PET-MAD or PET-OMat) where that lies near the starting structure, and from the starting structure too where the guess goes far. A few collinear magnetic orders are tried wherever a moment survives, and the relaxation keeps the starting symmetry unless such an order lowers it. All this is at 0 K, for perfectly ordered crystals, without zero-point energy, spin–orbit coupling, a Hubbard U or long-range dispersion forces. VASP gives the energies, forces and stresses, and our own optimiser moves the atoms and the cell, with the stress corrected for the finite cutoff."}, "values": {"volume_Å3_per_atom": 15.74, "density_g_per_cm3": 9.45, "formation_energy_eV_per_atom": -0.512, "band_gap_eV": 0.0, "magnetic_order": "none"}, "structure": {"cell": {"a": 5.738, "b": 3.536, "c": 6.206}, "sites": [["Pd", "4c", 0.0057, 0.25, 0.1889], ["Ge", "4c", 0.1838, 0.25, 0.5789]], "relaxed_in": "AM05", "starting_structure": "a measured one from the Crystallography Open Database", "before_relaxation": {"space_group": "Pnma", "cell": {"a": 5.782, "b": 3.481, "c": 6.259}, "sites": [["Pd", "4c", 0.005, 0.25, 0.188], ["Ge", "4c", 0.19, 0.25, 0.575]]}}, "measured": ["Measured at an unlisted temperature: a = 5.782 Å, b = 3.481 Å and c = 6.259 Å (Zeitschrift für Metallkunde 41, 358, 1950; COD 1541126). The relaxed volume is 0.1% smaller. In the measured cell, the relaxed fractional coordinates put every atom within 0.05 Å of its measured place."], "notes_on_the_results": {"notes": ["Relaxed PdGe: space group Pnma, 8 atoms in the primitive cell, 15.74 Å³ per atom, 9.45 g/cm³", "Neighbours: Pd has 6 Ge at 2.48 to 2.63 Å and 4 Pd (2 at 2.94 and 2 at 2.97 Å). Ge has 6 Pd at 2.48 to 2.63 Å and 2 Ge at 2.92 Å.", "Formation energy: −0.512 eV per atom, from fcc Pd (space group Fm-3m) and Ge (space group Fd-3m).", "Magnetism: no moments. No lower state came from starting with parallel spins.", "Band gap (AM05): none, so it is a metal. Its electrons could fill whole bands, but these overlap the next by at least 1.92 eV. The density of states at the Fermi level, averaged over about 0.1 eV, is 0.26 per eV per atom."]}, "run_times": {"this_calculation": ["VASP, AM05 single point, 4 runs (8 atoms): from 35 s (54 k-points, spin-polarised, light settings) to 66 s (180 k-points, spin-polarised, light settings) on 16 vCPUs, summing to 3.3 min.", "The learned potential PET-OMat, finite-difference Hessian to precondition DFT's relaxation, 2 runs (8 atoms): 7 to 8 s each on 4 vCPUs (Intel Xeon).", "VASP, AM05 relaxation, 2 runs (8 atoms): 3.6 min (160 k-points, 5 steps) and 4.5 min (360 k-points, 4 steps) on 16 vCPUs.", "VASP, AM05 single point with band energies (8 atoms, 360 k-points, bands at 176 k-points): 1.8 min on 16 vCPUs (Intel Xeon).", "Together these used 3.5 vCPU-hours."]}}